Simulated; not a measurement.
{"material": "amorphous Si₀.₇Sr₀.₃O₁.₇ on 4H-SiC", "family": "amorphous insulators on GaN and silicon carbide", "design": {"channel": "4H-SiC", "host": "Si", "guest": "Sr", "share": 0.3, "nitrogen": 0}, "what": "band alignment of amorphous Si₀.₇Sr₀.₃O₁.₇ on 4H-SiC(0001)", "method": "The line-up is the mean of 10 stacks in r²SCAN, and the insulator's edges are the median of 6 vibrating cells in dielectric-dependent PBE0. All were quenched with the learned potential PET-MAD. The channel's edges are HSE06's, with spin–orbit coupling. The code is our DFT code, but for the channel's lattice and spin–orbit shift and the permittivity, which are VASP's. The interfaces are abrupt, with no interlayer. A stack has a gap if r²SCAN gives it over 0.3 eV at its one k-point. The others are averaged in, and the barriers are unsound if they are the majority. The optical permittivity is from r²SCAN in VASP.", "check_against_measurements": {"summary": "Barriers for holes were compared with 18 photoemission values from three groups, mostly of simple oxides on GaN. A change of insulator within one group's values was 0.63 eV off, against 1.03 eV for predicting no change, but among the metal oxides alone it was hardly better than predicting no change. Barriers for electrons failed the same check (1.6 eV off, no better than no change), and oxynitrides, the interface's own dipole and the other properties are unchecked.", "properties": {"barrier for holes": {"bar": "missed, with an error in a change of 0.63 eV, where 0.5 was allowed and predicting no change gives 1.03", "least_change_taken_as_resolved": "0.65 eV"}}, "failed": {"barrier for electrons": "an error in a change of 1.63 eV, against a bar of 0.50 and 1.60 for predicting no change"}}, "known_limit": "Against 12 measured cases on GaN and SiC, ten of this method's conduction edges were within about 0.8 eV, as often high as low. MgO's was about 3 eV too low, and that of an oxide of Al and Ti 1.5 eV too high. So a change in the barrier for electrons between insulators was no better than predicting none.", "caveats": ["By our own rule, a cell is partly crystallised if its cations' strongest Bragg peak is over half a perfect crystal's. Glassy ones have 0.15 to 0.4 of it, and some lie between.", "The hybrid's gaps of these glasses can miss those of real films by about 2 eV either way. Silica's is 9.9 eV against a measured 8.9 (Afanas'ev and Stesmans, 2000), and MgO's barriers on GaN are 2.3 eV for holes and 0.1 for electrons, against a measured 1.2 and 2.8 (Supardan and colleagues, 2019)."], "against_photoemission": "This very pair wasn't compared. In the check's SiO₂ on 4H-SiC, the insulator's conduction edge over the channel's valence edge is 0.13 eV above one group's measured value, and the barrier for holes is 0.88 eV above one group's measured value. This design may miss by another amount.", "percent_of_stacks_with_a_gap": 100.0, "channel_gap_ev": 3.137, "values": {"electron_barrier_ev": 2.14, "hole_barrier_ev": 2.645, "insulator_gap_ev": 7.923, "density_g_cm3": 2.895, "optical_permittivity": 2.362}, "standard_errors_of_sampling": {"electron_barrier_ev": 0.124, "hole_barrier_ev": 0.155, "insulator_gap_ev": 0.123, "density_g_cm3": 0.034, "optical_permittivity": 0.019}, "partly_crystallised_but_counted_with_the_rest": {"stacks": "0 of 10", "cells_of_the_glass": "0 of 6"}, "definitions": "The barrier for holes is the channel's valence edge less the insulator's, and that for electrons is the insulator's conduction edge less the channel's. By our own rule, the glass's valence edge passes over one filled level for every 20 anions, which in oxides usually puts it 0.2 to 0.7 eV under the highest, and with nitrogen can put it further. Its conduction edge passes over up to as many empty levels that are spread over fewer than ten atoms.", "run_times": ["r²SCAN and HSE06 on the channel's crystal in our DFT code (8 atoms): 8 s on 16 vCPUs (Intel Xeon).", "melt, quench and vibrations of the glass with PET-MAD, 6 runs (108 atoms): 1,005 to 2,732 s each on 4 vCPUs (AMD EPYC, Intel Xeon).", "r²SCAN relaxation of the glass in our DFT code, 6 runs (108 atoms): 101 to 425 s each on 16 vCPUs (AMD EPYC, Intel Xeon).", "levels of the glass in our DFT code, once with HSE06 and twice with dielectric-dependent PBE0, 6 runs (108 atoms): 180 to 678 s each on 16 vCPUs (AMD EPYC, Intel Xeon).", "melt and quench of the insulator on the channel with PET-MAD, 10 runs (288 atoms): 872 to 1,787 s each on 16 vCPUs (AMD EPYC, Intel Xeon).", "r²SCAN relaxation of the stack in our DFT code, 10 runs (384 atoms): 221 to 599 s each on 16 vCPUs (AMD EPYC, Intel Xeon)."]}